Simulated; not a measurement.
{"formula": "Mg3BN3", "space_group": "P6_3/mmc", "property": "band gap", "method": {"name": "HSE06, without phonons or spin–orbit coupling, but for the values that name the coupling", "program": "dft", "known_error": "In our tests on 150 semiconductors to which it gave 1 to 4 eV, HSE06 missed the measured gap by 0.3 eV on average, and was up to about 1 eV too narrow in ionic ones."}, "caution": "The crystal's structure or ground state is in some doubt; see the notes after the results.", "values": {"band_gap_eV": 2.53, "gap_type": "direct", "valence_top_at": "Γ", "conduction_bottom_at": "Γ", "least_direct_gap_eV": 2.53, "band_gap_with_spin_orbit_eV": 2.52}, "structure": {"cell": {"a": 3.535, "c": 16.005}, "sites": [["Mg", "2b", 0, 0, 0.25], ["Mg", "4f", "1/3", "2/3", 0.1227], ["B", "2a", 0, 0, 0], ["N", "2c", "1/3", "2/3", 0.25], ["N", "4e", 0, 0, 0.0837]], "relaxed_in": "r²SCAN", "starting_structure": "a measured one from the Crystallography Open Database"}, "ground_state": {"method": "r²SCAN", "program": "dft", "energy_above_hull_meV_per_atom": 16, "band_gap_eV": 1.83, "magnetic_order": "none"}, "notes_on_the_results": {"notes": ["The gap with spin–orbit coupling is HSE06's, less the 0.01 eV that the coupling takes from the gap in r²SCAN on this structure.", "The remaining notes are on the crystal's structure and ground state.", "Only estimates put some other structures of this formula higher, so one may still be lower. They rest partly on a stored DFT result in the DFT code's r²SCAN+rVV10, shifted by a fit to the scale of the DFT code's r²SCAN, and partly on a structure that a learned potential relaxed, and DFT didn't."]}, "run_times": {"this_property": ["HSE06 single point (14 atoms, 98 k-points): 12 s on 16 vCPUs (AMD EPYC).", "r²SCAN+SOC single point with band energies (14 atoms, 98 k-points, with a search for the band edges): 45 s on 16 vCPUs (Intel Xeon).", "Together these used 15 vCPU-minutes.", "Of these, the runs added for a study of the band edges with spin–orbit coupling used 12 vCPU-minutes."]}}